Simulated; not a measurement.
{"formula": "VB", "space_group": "Cmcm", "property": "dilute substitutional solute", "of": {"solute": "Si"}, "method": {"name": "r²SCAN supercell, relaxed in a fixed cell and corrected for its strain", "program": "dft", "known_error": "In pure non-magnetic metals, plain r²SCAN missed 22 measured heats of solution by 0.13 eV on average and up to 0.5, 32 changes of volume by 0.6 Å³ and up to 3.8, with transition metals' the worst, and 18 bindings with a vacancy by 0.07 eV and up to 0.2, and all three heats at saturation were 0.3 to 0.7 eV too high; no compound was checked."}, "notes": ["One atom of Si took the place of one of B or V in a supercell of 96 atoms that repeats every 10.0 Å, and the atoms were relaxed in the fixed cell. Each of two unlike sites was calculated.", "No site between the atoms was calculated. Each relaxation kept its starting symmetry, so a lower form with less would have been missed. Zero-point motion and the entropy of vibrations are left out."], "caution": "Some of these results are doubtful; see the notes after them.", "values": {"replaces": "B", "heat_of_solution_from_its_element_eV": 0.77, "chemical_potential_of_the_replaced_atom_for_that_heat_from_its_element_eV": -1.53, "heat_of_solution_at_saturation_eV": 1.6, "change_of_volume_Å3_per_solute_atom": 8.2}, "structure": {"cell": {"a": 3.031, "b": 8.004, "c": 2.957}, "sites": [["V", "4c", 0, 0.1476, 0.25], ["B", "4c", 0, 0.4373, 0.25]], "relaxed_in": "r²SCAN", "starting_structure": "a measured one from the Crystallography Open Database"}, "ground_state": {"method": "r²SCAN", "program": "dft", "energy_above_hull_meV_per_atom": 0, "magnetic_order": "none"}, "notes_on_the_results": {"notes": ["Its heat of solution on B is 0.77 eV, counted from Si (space group Fd-3m). That is for the growth of the host that favours the solute most, with a chemical potential, counted from the element at 0 K, of −1.53 eV for B, in equilibrium with solid V₃B₂ from the Materials Project. It would be 1.98 eV on V, in the growth that favours each. So those differences aren't site preferences. In a growth in which the host is poorest in B, the Si prefers the site of B to that of V by 2.12 eV. In a growth in which the host is poorest in V, the Si prefers the site of B to that of V by 0.32 eV. At saturation the heat on B is 1.60 eV, with chemical potentials, counted from the elements at 0 K, of −0.25 eV for Si and −0.94 eV for B, in equilibrium with solid VSi₂ from the Materials Project and solid V₁₀Si₆B from the Materials Project. The higher that is, the less dissolves.", "Relaxing moves the nearest atoms: 2 B by 0.12 Å outwards on average. By the cell's stress and the host's bulk modulus, each atom of Si would swell the crystal by 8.2 Å³, or 91% of a mean atom's volume. For the fixed cell's strain, 0.05 eV has been taken off its energy there. For so large a misfit, larger cells changed the heats by up to 0.2 eV in our tests. No moment was put on the solute."]}, "run_times": {"this_property": ["Choice of a supercell: 3 s on 16 vCPUs (AMD EPYC).", "r²SCAN single point, 7 runs: from 20 s (4 atoms, 4,608 k-points) to 3.2 min (96 atoms, 192 k-points) on 16 vCPUs (AMD EPYC), summing to 9.9 min.", "r²SCAN relaxation in a fixed cell, 4 runs (96 atoms, 3×3×3 k-mesh): from 70 s (5 steps) to 1.8 min (4 steps) on 16 vCPUs (AMD EPYC), summing to 5.7 min.", "Together these used 4.2 vCPU-hours.", "Its runs, timed or not, include those on the perfect crystal, but not any shared ones behind its elements' energies and its competing phases."]}}